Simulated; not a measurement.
{"formula": "CuAlGeS4", "space_group": "I-4", "property": "effective masses", "method": {"name": "r²SCAN without spin–orbit coupling or phonons, as the bare bands' conductivity masses, averaged over each edge's carriers at 300 K", "program": "The DFT code and BoltzTraP2 26.3.1", "known_error": "In our tests against HSE06 with spin–orbit coupling, r²SCAN's mean masses were 8% off for the electrons of 12 semiconductors and 13% off for the holes of nine, which were mostly too light."}, "notes": ["A carrier's mass is the harmonic mean over directions.", "The distance to the next band is the least at one k-point, among the states within 0.1 eV of the edge.", "Coordinates of k are in the reciprocal axes of the conventional cell.", "The remaining notes are on the crystal's structure and ground state.", "r²SCAN puts Cu's and Ag's filled d levels too high, so such a compound's gap is typically 0.6 to 1.1 eV too narrow, and can close."], "structure": {"cell": {"a": 5.338, "c": 10.031}, "sites": [["Cu", "2a", 0, 0, 0], ["Al", "2b", 0, 0, 0.5], ["Ge", "2c", 0, 0.5, 0.25], ["S", "8g", 0.2452, 0.2498, 0.3719]], "relaxed_in": "r²SCAN", "starting_structure": "a calculated one, made by putting other elements into a structure from the Materials Project or the Crystallography Open Database and relaxing it with the learned potential PET-OMat"}, "values": {"electron_mass_mₑ": 0.91, "electron_masses_by_direction_mₑ": {"in the ab plane": 0.95, "along c": 0.83}, "electron_density_of_states_mass_mₑ": 0.87, "effective_density_of_conduction_states_at_300_K_per_cm3": 2e+19, "conduction_bottom_at": "zone-boundary point k = (0, 0, 1)", "distance_to_the_next_conduction_band_eV": 0.85, "hole_mass_mₑ": 2.5, "hole_masses_by_direction_mₑ": {"in the ab plane": 2.5, "along c": 2.4}, "hole_density_of_states_mass_mₑ": 8.6, "effective_density_of_valence_states_at_300_K_per_cm3": 6.3e+20, "valence_top_at": "Γ", "distance_to_the_next_valence_band_eV": 0.0}, "ground_state": {"method": "r²SCAN", "program": "dft", "energy_above_hull_meV_per_atom": 0, "magnetic_order": "none"}, "run_times": {"this_property": ["r²SCAN single point with band energies, 2 runs (7 atoms, 75 k-points): 7 s (bands at 38 k-points) and 10 s (bands at 67 k-points) on 4 vCPUs (AMD EPYC).", "r²SCAN single point with band energies, 4 runs (7 atoms, 75 k-points): from 8 s (bands at 261 k-points) to 11 s (bands at 320 k-points) on 16 vCPUs (AMD EPYC), summing to 37 s.", "BoltzTraP2, band interpolation and Boltzmann transport (7 atoms, 4 bands, 623 irreducible k-points): 42 s on 4 vCPUs (AMD EPYC).", "Together these used 14 vCPU-minutes."]}}